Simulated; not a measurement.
{"series": "Guests making the same hops into vacancies of amorphous Zr₄₁Si₁₁N₄₈: hop 3, between sites of Zr", "what_changes": "the guest", "about": "These values are gathered from the members' own records, and the series may have further members that aren't given here. A pair of members is compared in the methods that have both. The methods disagree on it if two put it in opposite orders, each by more than any stated margin, and it's otherwise too close to tell if one is within that margin. Signs are counted likewise. A percentage is null where the mean size is within the margin. Agreement between methods doesn't show that they're right.", "quantities": [{"quantity": "the energy of putting the guest on that site, against both elements, in eV", "methods_and_checks": ["Plane-wave PAW DFT, on paths that a learned potential proposed, in cells of 100 to 120 atoms that learned potentials quenched. The other methods are single points on them, and PBEsol's and RPBE's are scaled to their own volumes. This sort of host hasn't been checked. In metallic glasses, changes between guests in the main method's mean activation over the host's own atom missed those in measured activation energies of diffusion by 105% of their size. Sites differ, and one guest's barriers in one host scatter by a median 60% of their mean."], "members": [{"member": "Be", "r²SCAN": 1.63, "PBEsol": 1.94, "RPBE": 1.49}, {"member": "B", "r²SCAN": 2.01, "PBEsol": 2.23, "RPBE": 1.8}, {"member": "Na", "r²SCAN": 1.71, "PBEsol": 2.17, "RPBE": 1.86}, {"member": "Mg", "r²SCAN": 1.15, "PBEsol": 1.52, "RPBE": 1.23}, {"member": "Al", "r²SCAN": 0.94, "PBEsol": 1.28, "RPBE": 1.0}, {"member": "Si", "r²SCAN": 2.24, "PBEsol": 2.28, "RPBE": 2.16}, {"member": "P", "r²SCAN": 3.42, "PBEsol": 3.41, "RPBE": 3.29}, {"member": "K", "r²SCAN": 3.08, "PBEsol": 3.4, "RPBE": 3.37}, {"member": "Ti", "r²SCAN": -0.02, "PBEsol": 0.05, "RPBE": 0.03}, {"member": "V", "r²SCAN": 1.29, "PBEsol": 1.6, "RPBE": 1.41}, {"member": "Cr"}, {"member": "Mn"}, {"member": "Fe"}, {"member": "Co"}, {"member": "Ni"}, {"member": "Cu", "r²SCAN": 3.17, "PBEsol": 3.43, "RPBE": 3.03}, {"member": "Zn", "r²SCAN": 2.84, "PBEsol": 3.14, "RPBE": 2.83}, {"member": "Ga", "r²SCAN": 3.01, "PBEsol": 3.18, "RPBE": 3.0}, {"member": "Ge", "r²SCAN": 4.0, "PBEsol": 4.02, "RPBE": 3.72}, {"member": "Y", "r²SCAN": 0.09, "PBEsol": 0.16, "RPBE": 0.2}, {"member": "Nb", "r²SCAN": 1.18, "PBEsol": 1.06, "RPBE": 1.04}, {"member": "Mo", "r²SCAN": 2.75, "PBEsol": 2.53, "RPBE": 2.48}, {"member": "Ru", "r²SCAN": 3.77, "PBEsol": 3.88, "RPBE": 3.63}, {"member": "Rh", "note": "With no vacancy beside it, the guest slid 2.3 Å off the site.", "r²SCAN": 0.98, "PBEsol": 1.58, "RPBE": 0.93}, {"member": "Pd", "note": "With no vacancy beside it, the guest slid 2.0 Å off the site.", "r²SCAN": 1.15, "PBEsol": 1.6, "RPBE": 1.09}, {"member": "Ag", "note": "With no vacancy beside it, the guest slid 1.9 Å off the site.", "r²SCAN": 2.33, "PBEsol": 2.63, "RPBE": 2.24}, {"member": "In", "r²SCAN": 4.04, "PBEsol": 4.19, "RPBE": 4.14}, {"member": "Sn", "note": "With no vacancy beside it, the guest slid 2.0 Å off the site.", "r²SCAN": 2.99, "PBEsol": 3.29, "RPBE": 2.93}, {"member": "Sb", "note": "With no vacancy beside it, the guest slid 2.0 Å off the site.", "PBEsol": 4.09, "RPBE": 3.9}, {"member": "La", "r²SCAN": 1.22, "PBEsol": 1.19, "RPBE": 1.19}, {"member": "Hf", "r²SCAN": -0.14, "PBEsol": -0.05, "RPBE": -0.05}, {"member": "Ta", "r²SCAN": 1.05, "PBEsol": 0.95, "RPBE": 0.95}, {"member": "W", "r²SCAN": 3.06, "PBEsol": 2.72, "RPBE": 2.72}, {"member": "Re", "r²SCAN": 4.01, "PBEsol": 3.82, "RPBE": 3.75}, {"member": "Ir", "r²SCAN": 4.1, "PBEsol": 4.15, "RPBE": 3.77}, {"member": "Pt", "note": "With no vacancy beside it, the guest slid 2.1 Å off the site.", "r²SCAN": 0.86, "PBEsol": 1.45, "RPBE": 0.88}, {"member": "Au", "note": "With no vacancy beside it, the guest slid 2.0 Å off the site.", "r²SCAN": 1.79, "PBEsol": 2.18, "RPBE": 1.73}, {"member": "Bi", "note": "With no vacancy beside it, the guest slid 2.0 Å off the site.", "r²SCAN": 3.49, "PBEsol": 3.61, "RPBE": 3.44}]}, {"quantity": "the guest's binding to the vacancy, positive where they attract, in eV", "methods_and_checks": ["Plane-wave PAW DFT, on paths that a learned potential proposed, in cells of 100 to 120 atoms that learned potentials quenched. The other methods are single points on them, and PBEsol's and RPBE's are scaled to their own volumes. This sort of host hasn't been checked. In metallic glasses, changes between guests in the main method's mean activation over the host's own atom missed those in measured activation energies of diffusion by 105% of their size. Sites differ, and one guest's barriers in one host scatter by a median 60% of their mean."], "members": [{"member": "Be", "note": "The pair falls from its start with hardly any barrier, so that is no resting place."}, {"member": "B", "note": "Its record lists a doubt.", "r²SCAN": 0.14, "PBEsol": -0.19, "RPBE": 0.08}, {"member": "Na", "note": "The pair falls from its start with hardly any barrier, so that is no resting place."}, {"member": "Mg", "note": "The pair falls from its start with hardly any barrier, so that is no resting place."}, {"member": "Al", "r²SCAN": -0.43, "PBEsol": -0.56, "RPBE": -0.33}, {"member": "Si", "note": "The guest's places with and without the vacancy are 1.0 Å apart, so the difference between two sites might count as binding."}, {"member": "P", "note": "Its record lists a doubt.", "r²SCAN": 0.89, "PBEsol": 0.73, "RPBE": 0.84}, {"member": "K", "note": "The pair falls from its start with hardly any barrier, so that is no resting place."}, {"member": "Ti", "r²SCAN": -0.27, "PBEsol": -0.28, "RPBE": -0.17}, {"member": "V", "r²SCAN": -0.27, "PBEsol": -0.04, "RPBE": 0.04}, {"member": "Cr"}, {"member": "Mn"}, {"member": "Fe"}, {"member": "Co"}, {"member": "Ni"}, {"member": "Cu", "note": "The guest's places with and without the vacancy are 1.6 Å apart, so the difference between two sites might count as binding."}, {"member": "Zn", "note": "The guest's places with and without the vacancy are 2.0 Å apart, so the difference between two sites would count as binding."}, {"member": "Ga", "r²SCAN": 0.29, "PBEsol": 0.2, "RPBE": 0.31}, {"member": "Ge", "r²SCAN": 1.06, "PBEsol": 0.94}, {"member": "Y", "r²SCAN": 0.27, "PBEsol": 0.26, "RPBE": 0.29}, {"member": "Nb", "note": "The guest's places with and without the vacancy are 1.9 Å apart, so the difference between two sites would count as binding."}, {"member": "Mo", "note": "The guest's places with and without the vacancy are 1.7 Å apart, so the difference between two sites might count as binding."}, {"member": "Ru", "note": "The guest's places with and without the vacancy are 1.4 Å apart, so the difference between two sites might count as binding."}, {"member": "Rh", "note": "The guest's places with and without the vacancy are 2.8 Å apart, so the difference between two sites would count as binding."}, {"member": "Pd", "note": "The guest's places with and without the vacancy are 3.0 Å apart, so the difference between two sites would count as binding."}, {"member": "Ag", "note": "Its record lists a doubt.", "r²SCAN": -0.84, "PBEsol": -0.72, "RPBE": -0.59}, {"member": "In", "note": "The guest's places with and without the vacancy are 1.3 Å apart, so the difference between two sites might count as binding."}, {"member": "Sn", "note": "The guest's places with and without the vacancy are 1.7 Å apart, so the difference between two sites might count as binding."}, {"member": "Sb", "note": "The guest's places with and without the vacancy are 1.7 Å apart, so the difference between two sites might count as binding."}, {"member": "La", "note": "The guest's places with and without the vacancy are 2.6 Å apart, so the difference between two sites would count as binding."}, {"member": "Hf", "r²SCAN": -0.1, "PBEsol": -0.04, "RPBE": -0.04}, {"member": "Ta", "r²SCAN": -0.15, "PBEsol": -0.34, "RPBE": -0.07}, {"member": "W", "note": "The guest's places with and without the vacancy are 1.7 Å apart, so the difference between two sites might count as binding."}, {"member": "Re", "note": "Beside the vacancy the guest led to an arrangement that is lower for the host's own atom too, and that gain would count as binding."}, {"member": "Ir", "note": "The pair falls from its start with hardly any barrier, so that is no resting place."}, {"member": "Pt", "note": "The guest's places with and without the vacancy are 2.4 Å apart, so the difference between two sites would count as binding."}, {"member": "Au", "note": "Beside the vacancy the guest led to an arrangement that is lower for the host's own atom too, and that gain would count as binding."}, {"member": "Bi", "note": "Its record lists a doubt.", "r²SCAN": -0.04, "PBEsol": -0.04, "RPBE": 0.05}]}, {"quantity": "the hop's barrier, in eV", "methods_and_checks": ["Plane-wave PAW DFT, on paths that a learned potential proposed, in cells of 100 to 120 atoms that learned potentials quenched. The other methods are single points on them, and PBEsol's and RPBE's are scaled to their own volumes. This sort of host hasn't been checked. In metallic glasses, changes between guests in the main method's mean activation over the host's own atom missed those in measured activation energies of diffusion by 105% of their size. Sites differ, and one guest's barriers in one host scatter by a median 60% of their mean."], "members": [{"member": "Be", "note": "The guest hardly rests at its start, as its path rises by under 0.05 eV, on the band or in the single points."}, {"member": "B", "note": "Its record lists a doubt.", "r²SCAN": 0.6, "PBEsol": 0.4, "RPBE": 0.54}, {"member": "Na", "note": "The guest hardly rests at its start, as its path rises by under 0.05 eV, on the band or in the single points."}, {"member": "Mg", "note": "The guest hardly rests at its start, as its path rises by under 0.05 eV, on the band or in the single points."}, {"member": "Al", "r²SCAN": 0.3, "PBEsol": 0.17, "RPBE": 0.3}, {"member": "Si", "r²SCAN": 0.54, "PBEsol": 0.28, "RPBE": 0.48}, {"member": "P", "note": "Its record lists a doubt.", "r²SCAN": 0.33, "PBEsol": 0.15, "RPBE": 0.37}, {"member": "K", "note": "The guest hardly rests at its start, as its path rises by under 0.05 eV, on the band or in the single points."}, {"member": "Ti", "r²SCAN": 0.49, "PBEsol": 0.46, "RPBE": 0.49}, {"member": "V", "r²SCAN": 0.58, "PBEsol": 0.79, "RPBE": 0.79}, {"member": "Cr"}, {"member": "Mn"}, {"member": "Fe"}, {"member": "Co"}, {"member": "Ni"}, {"member": "Cu", "note": "From both sites the guest relaxed to within 1 Å of one place, so it makes no hop between them."}, {"member": "Zn", "note": "From both sites the guest relaxed to within 1 Å of one place, so it makes no hop between them."}, {"member": "Ga", "r²SCAN": 0.59, "PBEsol": 0.33, "RPBE": 0.5}, {"member": "Ge", "r²SCAN": 0.24, "PBEsol": 0.2, "RPBE": 0.19}, {"member": "Y", "r²SCAN": 0.43, "PBEsol": 0.39, "RPBE": 0.39}, {"member": "Zr", "r²SCAN": 0.39, "PBEsol": 0.32, "RPBE": 0.45}, {"member": "Nb", "note": "Its record lists a doubt.", "r²SCAN": 0.76, "PBEsol": 0.65, "RPBE": 0.76}, {"member": "Mo", "note": "Its record lists a doubt.", "r²SCAN": 0.86, "PBEsol": 0.63, "RPBE": 0.98}, {"member": "Ru", "note": "Its record lists a doubt.", "r²SCAN": 2.05, "PBEsol": 1.78, "RPBE": 1.79}, {"member": "Rh", "note": "Its record lists a doubt.", "r²SCAN": 0.21, "PBEsol": 0.08, "RPBE": 0.15}, {"member": "Pd", "note": "Its record lists a doubt.", "r²SCAN": 1.86, "PBEsol": 1.75, "RPBE": 1.64}, {"member": "Ag", "note": "Its record lists a doubt.", "r²SCAN": 0.37, "PBEsol": 0.42, "RPBE": 0.5}, {"member": "In", "note": "Its record lists a doubt.", "r²SCAN": 0.18, "PBEsol": 0.12, "RPBE": 0.15}, {"member": "Sn", "r²SCAN": 0.32, "PBEsol": 0.2, "RPBE": 0.22}, {"member": "Sb", "note": "Its record lists a doubt.", "r²SCAN": 0.29, "PBEsol": 0.3, "RPBE": 0.16}, {"member": "La", "note": "From both sites the guest relaxed to within 1 Å of one place, so it makes no hop between them."}, {"member": "Hf", "r²SCAN": 0.46, "PBEsol": 0.41, "RPBE": 0.51}, {"member": "Ta", "r²SCAN": 0.59, "PBEsol": 0.38, "RPBE": 0.6}, {"member": "W", "note": "Its record lists a doubt.", "r²SCAN": 0.84, "PBEsol": 0.53, "RPBE": 0.79}, {"member": "Re", "note": "Its record lists a doubt.", "r²SCAN": 1.35, "PBEsol": 1.19, "RPBE": 1.36}, {"member": "Ir", "note": "The guest hardly rests at its start, as its path rises by under 0.05 eV, on the band or in the single points."}, {"member": "Pt", "note": "Its record lists a doubt.", "r²SCAN": 1.14, "PBEsol": 1.08, "RPBE": 1.08}, {"member": "Au", "note": "Its record lists a doubt.", "r²SCAN": 0.76, "PBEsol": 1.04, "RPBE": 0.8}, {"member": "Bi", "note": "Its record lists a doubt.", "r²SCAN": 0.94, "PBEsol": 0.71, "RPBE": 0.86}]}, {"quantity": "the energy of forming the vacancy beside the guest and making the hop, over that for the host's own atom, in eV", "methods_and_checks": ["Plane-wave PAW DFT, on paths that a learned potential proposed, in cells of 100 to 120 atoms that learned potentials quenched. The other methods are single points on them, and PBEsol's and RPBE's are scaled to their own volumes. This sort of host hasn't been checked. In metallic glasses, changes between guests in the main method's mean activation over the host's own atom missed those in measured activation energies of diffusion by 105% of their size. Sites differ, and one guest's barriers in one host scatter by a median 60% of their mean."], "members": [{"member": "Be", "note": "The guest hardly rests at its start, as its path rises by under 0.05 eV, on the band or in the single points."}, {"member": "B", "note": "Its record lists a doubt.", "r²SCAN": 0.07, "PBEsol": 0.27, "RPBE": 0.02}, {"member": "Na", "note": "The guest hardly rests at its start, as its path rises by under 0.05 eV, on the band or in the single points."}, {"member": "Mg", "note": "The guest hardly rests at its start, as its path rises by under 0.05 eV, on the band or in the single points."}, {"member": "Al", "r²SCAN": 0.34, "PBEsol": 0.41, "RPBE": 0.18}, {"member": "Si", "note": "The guest's places with and without the vacancy are 1.0 Å apart, so the difference between two sites might count as binding."}, {"member": "P", "note": "Its record lists a doubt.", "r²SCAN": -0.94, "PBEsol": -0.9, "RPBE": -0.92}, {"member": "K", "note": "The guest hardly rests at its start, as its path rises by under 0.05 eV, on the band or in the single points."}, {"member": "Ti", "r²SCAN": 0.37, "PBEsol": 0.41, "RPBE": 0.22}, {"member": "V", "r²SCAN": 0.46, "PBEsol": 0.51, "RPBE": 0.3}, {"member": "Cr"}, {"member": "Mn"}, {"member": "Fe"}, {"member": "Co"}, {"member": "Ni"}, {"member": "Cu", "note": "From both sites the guest relaxed to within 1 Å of one place, so it makes no hop between them."}, {"member": "Zn", "note": "From both sites the guest relaxed to within 1 Å of one place, so it makes no hop between them."}, {"member": "Ga", "r²SCAN": -0.09, "PBEsol": -0.18, "RPBE": -0.26}, {"member": "Ge", "r²SCAN": -1.2, "PBEsol": -1.07, "RPBE": -1.13}, {"member": "Y", "r²SCAN": -0.23, "PBEsol": -0.19, "RPBE": -0.35}, {"member": "Nb", "note": "The guest's places with and without the vacancy are 1.9 Å apart, so the difference between two sites would count as binding."}, {"member": "Mo", "note": "The guest's places with and without the vacancy are 1.7 Å apart, so the difference between two sites might count as binding."}, {"member": "Ru", "note": "The guest's places with and without the vacancy are 1.4 Å apart, so the difference between two sites might count as binding."}, {"member": "Rh", "note": "The guest's places with and without the vacancy are 2.8 Å apart, so the difference between two sites would count as binding."}, {"member": "Pd", "note": "The guest's places with and without the vacancy are 3.0 Å apart, so the difference between two sites would count as binding."}, {"member": "Ag", "note": "Its record lists a doubt.", "r²SCAN": 0.82, "PBEsol": 0.82, "RPBE": 0.64}, {"member": "In", "note": "The guest's places with and without the vacancy are 1.3 Å apart, so the difference between two sites might count as binding."}, {"member": "Sn", "note": "The guest's places with and without the vacancy are 1.7 Å apart, so the difference between two sites might count as binding."}, {"member": "Sb", "note": "The guest's places with and without the vacancy are 1.7 Å apart, so the difference between two sites might count as binding."}, {"member": "La", "note": "From both sites the guest relaxed to within 1 Å of one place, so it makes no hop between them."}, {"member": "Hf", "r²SCAN": 0.18, "PBEsol": 0.13, "RPBE": 0.1}, {"member": "Ta", "r²SCAN": 0.36, "PBEsol": 0.39, "RPBE": 0.22}, {"member": "W", "note": "The guest's places with and without the vacancy are 1.7 Å apart, so the difference between two sites might count as binding."}, {"member": "Re", "note": "Beside the vacancy the guest led to an arrangement that is lower for the host's own atom too, and that gain would count as binding."}, {"member": "Ir", "note": "The guest hardly rests at its start, as its path rises by under 0.05 eV, on the band or in the single points."}, {"member": "Pt", "note": "The guest's places with and without the vacancy are 2.4 Å apart, so the difference between two sites would count as binding."}, {"member": "Au", "note": "Beside the vacancy the guest led to an arrangement that is lower for the host's own atom too, and that gain would count as binding."}, {"member": "Bi", "note": "Its record lists a doubt.", "r²SCAN": 0.59, "PBEsol": 0.43, "RPBE": 0.36}]}]}